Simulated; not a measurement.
{"formula": "Mg5MnSe6", "space_group": "C2/m", "property": "dielectric response", "method": {"name": "r²SCAN finite displacements for the vibrations and the Born charges, by forces and Berry phases, and PBEsol+U (U = 3.9 eV on Mn) perturbation theory for the electronic permittivity, at 0 K, in its magnetic order and averaged over that order's domains", "program": "dft", "known_error": "In our tests on magnetic insulators, nearly all with a U, PBEsol's electronic permittivity on its own structures was typically 17% above the measured one (17 crystals, whose mean errors ran from 5 to 40%), and in CrN, where it stood in as it does here, both permittivities were about 35% above those of one measured film."}, "notes": ["The indices and the reflectance, at normal incidence, hold well below the gap and above the vibrations, and the polarisability is by Clausius and Mossotti's relation. A single permittivity is a mean over directions, and the single index and the reflectance follow from the mean electronic permittivity. The principal indices are listed lowest first, and the birefringence is their spread.", "Tensors have x along a and y in the plane of a and b, and a Born tensor is that of the atom at its site's listed position, with a row for each direction of the field. An element's sites are numbered in the structure's order.", "The listed frequencies are harmonic, at Γ and transverse, with each degenerate set given once. Stability away from Γ wasn't calculated.", "The remaining notes are on the crystal's structure and ground state.", "r²SCAN can choose the wrong magnetic order, or give one to a crystal that really has none."], "caution": "Some of these results are doubtful; see the notes after them.", "values": {"static_permittivity": 19.5, "electronic_permittivity": 7.08, "ionic_permittivity": 12.4, "refractive_index": 2.66, "principal_refractive_indices": [2.66, 2.661, 2.662], "birefringence": 0.002, "reflectance_below_the_gap": 0.206, "electronic_polarisability_Å3_per_formula_unit": 39.2, "static_permittivity_tensor": [[19.5, 0, 0], [0, 19.5, 0], [0, 0, 19.5]], "electronic_permittivity_tensor": [[7.08, 0, 0], [0, 7.08, 0], [0, 0, 7.08]], "born_charges_e": [{"site": "Mg1", "mean": 2.49, "tensor": [[2.55, 0, -0.02], [0, 2.31, 0], [-0.03, 0, 2.59]]}, {"site": "Mg2", "mean": 2.49, "tensor": [[2.38, 0, 0.01], [0, 2.5, 0], [0.01, 0, 2.59]]}, {"site": "Mg3", "mean": 2.4, "tensor": [[2.47, 0, 0], [0, 2.47, 0], [-0.01, 0, 2.25]]}, {"site": "Mn", "mean": 2.62, "tensor": [[2.64, 0, 0], [0, 2.63, 0], [0.01, 0, 2.58]]}, {"site": "Se1", "mean": -2.47, "tensor": [[-2.54, 0, 0.11], [0, -2.41, 0], [0.11, 0, -2.46]]}, {"site": "Se2", "mean": -2.49, "tensor": [[-2.45, 0.09, -0.05], [0.03, -2.52, 0.1], [-0.05, 0.09, -2.49]]}], "infrared_active_frequencies_cm-1": [103, 107, 108, 119, 131, 138, 150, 155, 158, 183, 183, 183, 188, 198, 200, 225, 229, 314], "permittivity_that_each_adds": [0.16, 0.23, 0.2, 0.18, 0.48, 0.94, 1.22, 0.72, 0.19, 2.43, 1.94, 1.62, 1.07, 0.54, 0.33, 0.07, 0.06, 0.02], "other_optical_frequencies_cm-1": [100, 101, 108, 117, 124, 128, 144, 159, 178, 183, 193, 207, 209, 237, 241], "highest_polar_longitudinal_frequency_cm-1": 320}, "structure": {"cell": {"a": 6.698, "b": 11.601, "c": 6.698, "beta": 109.46}, "sites": [["Mg", "2a", 0, 0, 0], ["Mg", "4g", 0, 0.3337, 0], ["Mg", "4h", 0, 0.1668, 0.5], ["Mn", "2d", 0, 0.5, 0.5], ["Se", "4i", 0.2504, 0, 0.7493], ["Se", "8j", 0.2495, 0.3336, 0.7495]], "relaxed_in": "r²SCAN", "starting_structure": "a calculated one from the Alexandria database"}, "ground_state": {"method": "r²SCAN", "program": "dft", "energy_above_hull_meV_per_atom": 20, "magnetic_order": "antiferromagnetic"}, "notes_on_the_results": {"notes": ["Those differ slightly, which adds to the error of any difference between the runs, and can by itself fail a check.", "Perturbation theory here doesn't take r²SCAN with spin, so the electronic permittivity is PBEsol+U's, on the same structure. HSE06 gave no electronic permittivity. The response to a field didn't converge with the k-points of our usual mesh, and no finer one was run. So PBEsol stood in for HSE06, with a U of 3.9 eV on Mn. In our tests PBEsol+U's value was 8 to 34% above HSE06's in seven magnets, and 81% in one with a narrow gap, so it doesn't compare well with another crystal's in HSE06.", "Of the 12.4 that the ions add to the mean permittivity, 2.43 comes from the vibration at 183 cm⁻¹ (kinetic energy 85% Mg and 15% Se), 1.94 from that at 183 cm⁻¹ (88% Mg and 12% Se) and 1.62 from that at 183 cm⁻¹ (86% Mg and 14% Se). The lowest vibration that adds 0.1 or more is at 103 cm⁻¹ (52% Se and 41% Mn), and adds 0.16. The polar vibrations' mean frequency, weighted by what each adds and taken over inverse squares, is 163 cm⁻¹.", "The lowest optical vibration's kinetic energy is 100% Se, and the highest one's 94% Mg.", "The structure's symmetry forbids piezoelectricity.", "For comparison, the crystal was relaxed again and calculated wholly in PBEsol, with a U of 3.9 eV on Mn. Its volume there is 1.0% smaller. Its gap on the k-mesh is then 1.68 eV. That gives a mean electronic permittivity of 7.07 and a static one of 18.6, with the lowest vibration at 98 cm⁻¹. That relaxation, and any run in PBEsol with phonons or Berry phases, count in this record's times, but not in its values.", "A separate calculation in HSE06, on the structure that is given, and free to go on to a finer k-mesh, gave a mean electronic permittivity of 6.22.", "The remaining notes are on the crystal's structure and ground state.", "Without a U, the gap in r²SCAN of a compound with moments on an open d shell can be several times too narrow."]}, "run_times": {"this_property": ["r²SCAN finite-difference Γ-point phonons with their ground state (24 atoms, 32 k-points, spin-polarised): 12 min on 16 vCPUs (AMD EPYC).", "r²SCAN single point with Berry-phase polarisation, 37 runs (24 atoms, 75 k-points, spin-polarised): 28 to 84 s each on 16 vCPUs (AMD EPYC), summing to 40 min.", "HSE06 single point (24 atoms, 12 k-points, spin-polarised): 80 s on 16 vCPUs (AMD EPYC).", "HSE06 DFPT permittivity and Born charges with their ground state (24 atoms, 12 k-points, spin-polarised): 45 min on 32 vCPUs (AMD EPYC).", "PBEsol+U single point, 3 runs (24 atoms, spin-polarised): from 9 s (24 k-points) to 25 s (90 k-points) on 16 vCPUs (AMD EPYC), summing to 58 s.", "PBEsol+U single point with band energies, 6 runs (24 atoms, spin-polarised): from 25 s (96 k-points, bands at 30 k-points) to 64 s (96 k-points, bands at 103 k-points) on 16 vCPUs (AMD EPYC), summing to 4.9 min.", "PBEsol+U DFPT permittivity and Born charges with their ground state (24 atoms, 12 k-points, spin-polarised): 3.0 min on 16 vCPUs (AMD EPYC).", "PBEsol+U DFPT permittivity and Born charges with their ground state (24 atoms, 32 k-points, further k-points of its own for the field's response, spin-polarised): 4.5 min on 16 vCPUs (AMD EPYC).", "PBEsol+U relaxation (24 atoms, 24 k-points, spin-polarised, 5 steps): 16 s on 16 vCPUs (AMD EPYC).", "PBEsol+U DFPT Γ-point phonons, permittivity and Born charges with their ground state (24 atoms, 32 k-points, further k-points of its own for the field's response, spin-polarised): 6.0 min on 16 vCPUs (AMD EPYC).", "Together these used 43 vCPU-hours."]}}